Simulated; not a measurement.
{"formula": "TlCu2TaS4", "space_group": "Ama2", "property": "piezoelectric response", "method": {"name": "r²SCAN, from the Berry phases and stresses of strained cells, the Born charges and the vibrations at Γ, at 0 K", "program": "dft", "known_error": "In our tests of r²SCAN on three crystals like wurtzite, d₃₃ was 2 to 20% from the measured one, and a soft crystal's coefficients, or those whose electrons' and atoms' parts largely cancel, can be much further off."}, "notes": ["The values leave out spin–orbit coupling.", "The remaining notes are on the crystal's structure and ground state.", "r²SCAN puts Cu's and Ag's filled d levels too high, so such a compound's gap is typically 0.6 to 1.1 eV too narrow, and can close.", "With spin–orbit coupling a gap in r²SCAN is usually too narrow, so it needn't be nearer the real one than the gap without."], "caution": "Some of these results are doubtful; see the notes after them.", "values": {"largest_longitudinal_e_C_per_m2": null, "largest_longitudinal_d_pC_per_N": null, "largest_shear_d_pC_per_N": null, "size_of_hydrostatic_d_pC_per_N": null, "largest_longitudinal_g_mV_m_per_N": null, "largest_thickness_coupling_k2_percent": null, "largest_shear_thickness_coupling_k2_percent": null, "largest_clamped_film_e31f_C_per_m2": null, "largest_harvesting_figure_GPa": null, "e_C_per_m2": null, "d_pC_per_N": null}, "structure": {"cell": {"a": 7.418, "b": 18.394, "c": 5.521}, "sites": [["Tl", "4b", 0.25, 0.1815, 0], ["Cu", "4a", 0, 0, 0.2265], ["Cu", "4b", 0.25, 0.394, 0.2084], ["Ta", "4b", 0.25, 0.3885, 0.7079], ["S", "4b", 0.25, 0.2909, 0.4539], ["S", "4b", 0.25, 0.493, 0.4715], ["S", "8c", 0, 0.106, 0.4525]], "relaxed_in": "r²SCAN", "starting_structure": "a measured one from the Crystallography Open Database"}, "ground_state": {"method": "r²SCAN", "program": "dft", "energy_above_hull_meV_per_atom": 0, "magnetic_order": "none"}, "notes_on_the_results": {"notes": ["No reliable coefficients were found. The lowest vibration at Γ has a frequency of 19i cm⁻¹, which is within its error of zero, so the calculation can't tell whether the crystal would distort. That vibration's kinetic energy is 60% Tl, 21% S and 12% Ta."]}, "run_times": {"this_property": ["r²SCAN DFPT Γ-point phonons, permittivity and Born charges with their ground state (16 atoms, 48 k-points, further k-points of its own for the field's response): 6.7 min on 4 vCPUs (Intel Xeon 6975P-C).", "r²SCAN DFPT Γ-point phonons with their ground state (16 atoms, 162 k-points): 8 s on one H100 GPU.", "Together these used 27 vCPU-minutes and 8 s of an H100."]}}